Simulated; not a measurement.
{"formula": "LaMnSi2", "space_group": "Cmcm", "property": "surface energy and work function", "of": {"face": "(0 1 0)", "terminations": ["Si, with 2 Mn at 1.37 Å beneath it as cut", "La, with Si at 1.17 Å beneath it as cut"]}, "method": {"name": "r²SCAN on a slab", "program": "dft", "known_error": "In our r²SCAN tests on four faces of Fe and Ni, work functions were 0.25 to 1.0 eV too low, and Fe's mean surface energy matched measurement; other magnets' are untested."}, "notes": ["The slab was started in the crystal's magnetic order, and no other was tried at the face.", "The surface stress is rough: in our test on one face of a metal, it went from 0.8 to 1.9 N/m with the mesh and the thickness.", "The moments are sizes, for each element's outermost atoms, however deep those lie. Each is within a sphere whose radius is about 0.4 of its atom's shortest bond, so a change in that bond at the face changes the value by that alone.", "The cut breaks 22.5 La–Mn (3.37 to 3.42 Å), 22.5 La–Si (3.25 Å) and 5.6 Si–Si (2.47 Å) bonds per nm², for the two new faces together.", "The slab's two sides differ, so its energy and stress are their means, and any pair of numbers is in the order of the terminations.", "The slab is bare and stoichiometric. A learned potential (PET-OMat) chose its cut and starting positions, from which r²SCAN relaxed it, with its middle held. A reconstruction may have been missed, and no other thickness was tried.", "The remaining notes are on the crystal's structure and ground state.", "r²SCAN can give a metal moments that are too large, or that the real one lacks, and can choose the wrong order."], "structure": {"cell": {"a": 4.268, "b": 17.694, "c": 4.159}, "sites": [["La", "4c", 0, 0.0995, 0.25], ["Mn", "4c", 0, 0.7508, 0.25], ["Si", "4c", 0, 0.3272, 0.25], ["Si", "4c", 0, 0.4668, 0.25]], "relaxed_in": "r²SCAN", "starting_structure": "a measured one from the Crystallography Open Database", "slab": {"atoms": 16, "thickness_A": 17.7, "surface_cell": {"a": 4.16, "b": 4.27, "gamma": 90.0}}}, "values": {"mean_surface_energy_J_per_m2": 1.47, "work_function_eV": [5.17, 2.29], "mean_tensile_surface_stress_averaged_over_directions_N_per_m": 0.1, "outer_atoms_move_out_from_slab_middle_A": [{"Si": -0.27}, {"La": -0.18}], "moment_within_spheres_of_topmost_atoms_μB": [{"Mn": 3.34}, {"Mn": 3.51}], "their_moment_within_spheres_in_the_crystal_μB": [{"Mn": 3.5}, {"Mn": 3.5}]}, "ground_state": {"method": "r²SCAN", "program": "dft", "energy_above_hull_meV_per_atom": 0, "magnetic_order": "antiferromagnetic"}, "notes_on_the_results": {"notes": ["Another cut of this face gives 1.28 J/m², as the mean of its two sides."]}, "run_times": {"this_property": ["The learned potential PET-OMat, first guess at the structure, which DFT may not use (16 atoms): 11 s on 4 vCPUs (Intel Xeon).", "The learned potential PET-OMat, screening and relaxations of candidate slabs, 3 runs (at most 96 atoms): from 46 s (1 face) to 2.3 min (14 faces) on 16 vCPUs, summing to 4.2 min.", "r²SCAN relaxation in a fixed cell (64 atoms, 18 k-points, spin-polarised, cell with vacuum, 5 steps): 7 s on one H100 GPU.", "r²SCAN relaxation in a fixed cell, 3 runs (spin-polarised, cell with vacuum): from 46 s (16 atoms, 81 k-points, 4 steps) to 2.3 min (48 atoms, 27 k-points, 5 steps) on 16 vCPUs (AMD EPYC), summing to 4.3 min.", "r²SCAN single point, 6 runs (spin-polarised): from 46 s (16 atoms, 169 k-points, cell with vacuum) to 4.3 min (48 atoms, 52 k-points, cell with vacuum) on 16 vCPUs (AMD EPYC), summing to 9.4 min.", "r²SCAN single point, 2 runs (16 atoms, spin-polarised): 2.0 min (624 k-points) and 2.1 min (676 k-points) on 4 vCPUs (Intel Xeon 6975P-C).", "Together these used 5.1 vCPU-hours and 7 s of an H100.", "These runs were for 4 cuts of its faces together."]}}